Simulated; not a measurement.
{"formula": "ZnGa2Te4", "space_group": "I-4", "property": "surface energy and band edges", "of": {"face": "(1 0 3)", "terminations": ["Te, with Zn at 0.54 Å beneath it as cut", "Ga, with Te at 0.27 Å and Ga at 0.82 Å beneath it as cut"]}, "method": {"name": "r²SCAN+rVV10 on a slab", "program": "dft"}, "notes": ["The cut breaks 4.7 Ga–Te (2.63 Å) and 1.6 Zn–Te (2.65 Å) bonds per nm², for the two new faces together.", "The slab's two sides differ, so its energy and stress are their means, and any pair of numbers is in the order of the terminations.", "The slab is bare and stoichiometric. A learned potential (PET-OMat) chose its cut.", "The values leave out spin–orbit coupling.", "The remaining notes are on the crystal's structure and ground state.", "The gap in r²SCAN+rVV10 is typically 20 to 30% too narrow, by our tests.", "With spin–orbit coupling a gap in r²SCAN+rVV10 is usually too narrow, so it needn't be nearer the real one than the gap without."], "caution": "Some of these results are doubtful; see the notes after them.", "values": {"mean_surface_energy_J_per_m2": null, "ionisation_energy_eV": null, "electron_affinity_eV": null}, "structure": {"cell": {"a": 5.971, "c": 11.811}, "sites": [["Zn", "2a", 0, 0, 0], ["Ga", "2b", 0, 0, 0.5], ["Ga", "2c", 0, 0.5, 0.25], ["Te", "8g", 0.2327, 0.2645, 0.6335]], "relaxed_in": "r²SCAN+rVV10", "starting_structure": "a calculated one from the Materials Project", "slab": {"atoms": 42, "thickness_A": 19.7, "surface_cell": {"a": 5.97, "b": 11.14, "gamma": 105.6}}}, "ground_state": {"method": "r²SCAN+rVV10", "program": "dft", "energy_above_hull_meV_per_atom": 0, "magnetic_order": "none"}, "notes_on_the_results": {"notes": ["As cut, the slab has an electric field inside, from a polar cut or from charge that passes between its sides, and it wasn't relaxed. Another termination of this face needn't have one. Such a field tilts a slab's levels, and makes its energy depend on its thickness. So its figures are unreliable, and none is given as a value."], "on_the_method": {"known_error": "None applies, since it gives no value."}}, "run_times": {"this_property": ["The learned potential PET-OMat, first guess at the structure, which DFT may not use (7 atoms): 9 s on 4 vCPUs (AMD EPYC).", "The learned potential PET-OMat, screening and relaxations of candidate slabs, 5 runs (at most 128 atoms): from 45 s (1 face) to 3.5 min (14 faces) on 16 vCPUs, summing to 7.1 min.", "r²SCAN+rVV10 single point, 31 runs: from 8 s (14 atoms, 40 k-points) to 7.0 min (84 atoms, 32 k-points, cell with vacuum) on 16 vCPUs (AMD EPYC), summing to 38 min.", "r²SCAN+rVV10 single point, 4 runs: from 11 s (7 atoms, 54 k-points) to 18 s (14 atoms, 36 k-points) on 4 vCPUs (AMD EPYC), summing to 58 s.", "r²SCAN+rVV10 single point, 3 runs (7 atoms): from 8 s (64 k-points) to 1.7 min (1,024 k-points) on 4 vCPUs, summing to 2.0 min.", "r²SCAN+rVV10 single point (14 atoms, 36 k-points): 9 s on 16 vCPUs (Intel Xeon).", "r²SCAN+rVV10 relaxation in a fixed cell, 6 runs (cell with vacuum): from 32 s (28 atoms, 6 k-points, 5 steps) to 2.0 min (84 atoms, 4 k-points, 6 steps) on 16 vCPUs (AMD EPYC), summing to 7.8 min.", "r²SCAN+rVV10 single point with band energies, 3 runs (cell with vacuum): from 90 s (42 atoms, 8 k-points, bands at 18 k-points) to 2.9 min (84 atoms, 6 k-points, bands at 14 k-points) on 16 vCPUs (AMD EPYC), summing to 6.7 min.", "r²SCAN+rVV10 single point with band energies, 2 runs (7 atoms, bands at 1 k-point): 8 s (32 k-points) and 9 s (75 k-points) on 4 vCPUs (AMD EPYC).", "HSE06 single point with band energies (7 atoms, 75 k-points, bands at 4 k-points): 24 s on 16 vCPUs (AMD EPYC).", "HSE06 single point, 3 runs (cell with vacuum): from 1.7 min (28 atoms, 6 k-points) to 3.7 min (56 atoms, 4 k-points) on 16 vCPUs (AMD EPYC), summing to 9.0 min.", "Together these used 19 vCPU-hours.", "These runs were for 10 cuts of its faces together."]}}